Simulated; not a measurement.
{"formula": "V2Zn", "space_group": "P2_1/m", "property": "magnetocrystalline anisotropy and orbital moments", "method": {"name": "r²SCAN with spin–orbit coupling, in the projected form, by second variation, summed by tetrahedra, without the spins' canting", "program": "dft", "known_error": "On 20 ferromagnetic metals in our tests, given their measured structures and orders, it had the measured easy direction for 16 and the anisotropy constant within a factor of two for 10, but another order can reverse its sign. r²SCAN has no unique form for spins that can tilt. On 60 random magnets with small cells, in the DFT code but with smearing, older PAW data and coarser k-meshes, the spin–orbit part in its multicollinear form, which we trust less, differed from the projected form's by a median of 21%, and had the other sign for 6."}, "notes": ["The anisotropy field is 2K/M, the magnetic hardness is √(K/μ₀M²), and the bound on the energy product is for a coercivity as large as that field.", "The anisotropy is for 0 K, and includes the dipolar energy. We haven't tested the orbital moments against measurements.", "An element's sites are numbered as they come in the structure.", "The remaining notes are on the crystal's structure and ground state.", "A non-collinear magnetic order, of which none was calculated, may be lower.", "r²SCAN can give a metal moments that are too large, or that the real one lacks, and can choose the wrong order.", "r²SCAN's large moments on V made several metals' volumes over 5% too large in our tests."], "structure": {"cell": {"a": 2.666, "b": 4.214, "c": 7.403, "beta": 91.89}, "sites": [["V", "2e", 0.0007, 0.25, 0.2522], ["V", "2e", 0.6654, 0.25, 0.5709], ["Zn", "2e", 0.4545, 0.25, 0.9108]], "relaxed_in": "r²SCAN", "starting_structure": "a calculated one from the Alexandria database"}, "values": {"anisotropy_constant_MJ_per_m3": 0.085, "anisotropy_energy_meV_per_magnetic_atom": 0.022, "easy_axis": "b", "hard_axis": "[0.57 0 1]", "direction_is_clear_of_the_k_point_error": true, "anisotropy_field_T": 0.62, "magnetic_hardness_parameter": 0.95, "bound_on_the_energy_product_kJ_per_m3": 24, "spin_magnetisation_T": 0.34, "orbital_moments_μB": {"spins along b": {"V1": -0.026, "V2": -0.005}, "spins along [1 0 −0.06]": {"V1": -0.022, "V2": -0.004}}}, "ground_state": {"method": "r²SCAN", "program": "dft", "energy_above_hull_meV_per_atom": null, "magnetic_order": "ferrimagnetic"}, "notes_on_the_results": {"notes": ["Spin–orbit coupling is added to the collinear state by second variation. In r²SCAN the spin moments within atomic spheres are V1 1.52, V2 −0.49 μB. The magnetic atoms are taken to be those of V1.", "The easiest direction is b. Spins along [1 0 −0.06] cost 0.0221 meV per magnetic atom more, and along [0.57 0 1], the hardest, 0.0385. The barrier between the first two is K = 0.085 MJ/m³, to within about 0.002 from the k-points and how they are summed.", "In meV per magnetic atom, the energy along [1 0 −0.06] less that along b is made of +0.045 from spin–orbit coupling in second variation with smearing, +0.000 from removing the smearing and −0.023 from the dipolar fields between the atoms (without a sample's shape). Half the change in each element's spin–orbit energy is V +0.038, Zn +0.008. That splits what two elements cause together equally between them, and would add up to the first part if second order were exact.", "Orbital moments are means over a site's atoms, projected on orthogonalised (Löwdin) atomic orbitals, in second variation, and positive where parallel to the atom's spin.", "The dipolar part is summed over the spin density of the run without spin–orbit coupling. It leaves out each atom's field on itself, taking an atom to be all the points that lie nearest to it. With touching spheres as the atoms, it would be −0.024 meV per magnetic atom, in place of −0.023.", "In its projected form, r²SCAN sees the spin density only along the direction that is being tested, so a tilt of the spins away from that direction has no exchange field. Symmetry lets the spins cant when they lie along some of these directions. The projected form leaves out the energy of that canting, which can exceed the whole anisotropy, and reverse its sign.", "The finest k-mesh has 5,040 points. The directions' energies are summed on it by tetrahedra, which have no smearing but converge more slowly with the k-mesh. The density, the spin and orbital moments and the elements' shares have a Gaussian smearing of 0.1 eV. The PAW data and the cutoff, of 429 eV, are the defaults of the DFT code.", "The remaining notes are on the crystal's structure and ground state.", "The energy above the hull isn't given."]}, "run_times": {"this_property": ["r²SCAN single point (6 atoms, 630 k-points, spin-polarised): 28 s on 4 vCPUs (Intel Xeon).", "NumPy and SciPy, dipolar sum over the spin density: 3 s on 4 vCPUs (Intel Xeon).", "r²SCAN single point with force-theorem magnetic anisotropy, continued from the converged state (6 atoms, 630 k-points, 5,040-point k-mesh for the non-self-consistent bands, spin-polarised): 4.6 min on 4 vCPUs (Intel Xeon).", "Together these used 20 vCPU-minutes."]}}